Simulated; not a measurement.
{"formula": "NaSrMnH6", "space_group": "F-43m", "property": "orbital make-up of the electronic states", "method": {"name": "r²SCAN, with Löwdin's projections of the states", "program": "our DFT code", "known_error": "In our tests on 61 crystals, our DFT code and VASP agreed within 0.05 eV on a centre and 1 point on a share nine times in ten, but another choice of orbitals often changes a share by 10 to 60% of itself, and typically moves a centre by 0.1 eV, or by 0.3 for an early metal's d and 0.7 for a metal's p."}, "notes": ["Our DFT code projects the states on free atoms' orbitals, made orthogonal by Löwdin's method, and our own script averages over energy, so counts and shares are approximate.", "A shell's centre is the mean energy of the middle 80% of its filled states, over all its element's atoms, and its marks are the means around their 10% and 90% points. Its count includes its share of the bonds, so a formally empty shell has one too.", "Energies are from the valence-band top, and states are counted down to −12 eV. A shell may have gaps between its marks, so its centre is a mean and needn't be a level. Weight in a distant band can pull a mark far out, and the centre too.", "The shares of the highest filled and the lowest empty state are means over any states that are degenerate with them. Those within 0.3 eV can differ, since a flatter band nearby can outweigh that state.", "The rest of the states lies in shells that aren't named, such as most elements' outer s, or in no orbital, as between the atoms. Most metals' empty p shells aren't projected on, so their neighbours' counts and shares take in part of that weight.", "The empty d shell of Sr is projected on for the shares, and not for the counts.", "The d shell of Sr is wide enough to take in part of the neighbours' states, so its weight in the filled states can be too high.", "The remaining notes are on the crystal's structure and ground state.", "r²SCAN can choose the wrong magnetic order, or give one to a crystal that really has none."], "caution": "The crystal's structure or ground state is in some doubt; see the notes after the results.", "structure": {"cell": {"a": 7.4}, "sites": [["Na", "4a", 0, 0, 0], ["Sr", "4b", 0.5, 0.5, 0.5], ["Mn", "4c", 0.25, 0.25, 0.25], ["H", "24g", 0.0277, 0.25, 0.25]], "relaxed_in": "r²SCAN", "starting_structure": "a calculated one, made by putting other elements into a structure from the Materials Project or the Crystallography Open Database and relaxing it with the learned potential PET-OMat"}, "values": {"filled_shells": {"Mn 3d": {"electrons_per_atom": 5.8, "centre_eV": -2.61, "lower_mark_eV": -4.4, "upper_mark_eV": -0.3}, "H 1s": {"electrons_per_atom": 1.4, "centre_eV": -3.88, "lower_mark_eV": -6.1, "upper_mark_eV": -3.0}}, "shares_within_0.3_eV_of_the_valence_band_top_percent": {"Mn 3d": 90, "Sr 4d": 5, "H 1s": 1, "the rest": 4}, "shares_within_0.3_eV_of_the_conduction_band_bottom_percent": {"Mn 3d": 83, "Sr 4d": 9, "H 1s": 1, "the rest": 7}, "shares_of_the_highest_filled_state_percent": {"Mn 3d": 93, "Sr 4d": 5, "the rest": 2}, "shares_of_the_lowest_empty_state_percent": {"Mn 3d": 76, "Sr 4d": 12, "H 1s": 1, "the rest": 11}}, "ground_state": {"method": "r²SCAN", "program": "our DFT code", "energy_above_hull_meV_per_atom": 0, "magnetic_order": "antiferromagnetic"}, "notes_on_the_results": {"notes": ["The remaining notes are on the crystal's structure and ground state.", "In its magnetic order, a distortion strains the crystal by up to 2.4% and shifts atoms by up to 0.05 Å, which is averaged out in the structure that is given.", "Without a U, the gap in r²SCAN of a compound with moments on an open d shell can be several times too narrow."]}, "run_times": {"this_property": ["Our DFT code, r²SCAN single point with density of states, 2 runs (18 atoms, 144 k-points, 968-point k-mesh for the density of states, spin-polarised): 18 to 20 s each on 16 vCPUs (AMD EPYC).", "Of these, the runs added for the analysis of the shells (methods run: r²SCAN) used 5.3 vCPU-minutes.", "Of these, the runs added for the analysis of the band edges (methods run: r²SCAN) used 4.8 vCPU-minutes.", "A calculation may also rest on runs that weren't added for it."]}}